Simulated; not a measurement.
{"formula": "ZrB12", "space_group": "Fm-3m", "property": "a calculation that gave no result", "of": {"calculation": "a search for hops in a learned potential", "settings": {"ion": "B", "by": "vacancy"}}, "method": {"name": "a search for hops in a learned potential, for the crystal as relaxed in r²SCAN", "program": "UPET 0.3.1, and the DFT code"}, "structure": {"cell": {"a": 7.393}, "sites": [["Zr", "4a", 0, 0, 0], ["B", "48i", 0.5, 0.1696, 0.1696]], "relaxed_in": "r²SCAN", "starting_structure": "a measured one from the Crystallography Open Database"}, "ground_state": {"method": "r²SCAN", "program": "dft", "energy_above_hull_meV_per_atom": 17, "magnetic_order": "none"}, "notes_on_the_results": {"notes": ["No barrier is given for B by vacancies, since the search in the learned potential failed to reach the saddle of a hop that may decide the barrier, and a second search, in PET-OMat, gave no sound path either. So DFT had no sound path to calculate. The search ran in the learned potential PET-MAD, in a supercell of 104 atoms that repeats every 10.5 Å, with the crystal's lattice held. The vacancy and its saddles were then relaxed again in a cell of 208 atoms (10.4 Å), whose energies are given. The vacancy is split, with one B between two empty sites that lie 1.77 Å apart (that B has 5 B at 1.78 to 1.93 Å and 1 Zr at 2.41 Å). It is 0.15 eV higher on a single site. Energies are counted from the vacancy's lowest form. The vacancy's lowest hops are one from the split vacancy to the split vacancy, in which 2 atoms move together, by 0.98 and 0.98 Å, with its saddle at 0.38 eV; one from the split vacancy to the plain vacancy, in which 2 atoms move together, by 1.77 and 0.98 Å, at 1.18 eV (0.89 in the smaller cell); one from the split vacancy to the plain vacancy, in which 2 atoms move, but not in step, by 1.68 and 0.98 Å, at 1.62 eV in the smaller cell; one from the split vacancy to the split vacancy, in which 3 atoms move, but not in step, by 1.68, 0.98 and 0.98 Å, at 1.68 eV; another from the split vacancy to the split vacancy, in which 3 atoms move, but not in step, by 1.68, 0.98 and 0.98 Å, at 1.69 eV. A saddle that is given only for the smaller cell couldn't be followed into the larger. Of 17 candidate hops, 5 were followed to a saddle. As the potential relaxes them, without DFT, the hops that it followed to a saddle cross the crystal in all three directions at 1.62 eV, which is at best an upper limit. That figure doesn't count as a value. Halfway along, and roughly relaxed by the potential in the smaller cell, 2 hops whose saddles weren't reached lie at 0.13 eV (though its saddle is probably over 0.89) and 0.61 eV. The search broke down there, so that is no result. One of their bands had its highest image at 44.10 eV when given up, which is no result either. The search was then repeated with PET-OMat as the potential. As the potential relaxes them, without DFT, the hops that it followed to a saddle cross the crystal in all three directions at 1.37 eV, which is at best an upper limit. That figure doesn't count as a value. Halfway along, and roughly relaxed by the potential in the smaller cell, 2 hops whose saddles weren't reached lie at 0.15 eV (though its saddle is probably over 0.24) and 0.71 eV. The search broke down there, so that is no result. Their bands had their highest images at 29.74 eV and 19.22 eV when given up, which is no result either. Every barrier, place, length and energy here, but the perfect crystal's, comes from structures that the learned potential relaxed and DFT didn't. Fixed settings of the search for hops, unless a run says otherwise: BFGS relaxes the defect's forms to 0.015 eV/Å or for 150 steps, whichever comes first. Each hop is first relaxed halfway along, in up to 5 of the roomiest ways past the atoms in between. Only hops that may bear on a barrier, and a few more, get a band, by one of those ways. Another way gets one only if its middle lies below that band's top, so a lower way can be missed. A band starts with 5 to 9 images between its ends, and has springs of 1 eV/Å² and the improved tangent. FIRE moves it to 0.3 eV/Å or for 25 steps, and then, with its top image climbing and looser limits for the others, to 0.04 eV/Å or for 80 steps. A band that passes a resting place is split there. A top image that hasn't settled is then moved on its own, by BFGS. A hop is given up if its ends relax to other places, if over 0.12 eV/Å is left on its top image, or if an atom jumps over 2.2 Å between images. In a larger cell BFGS relaxes each form and saddle to 0.01 eV/Å or for 110 steps, with a saddle kept from moving along its band. Any band still running 120 minutes into the search is stopped, and so is any relaxation at 180 minutes. Within one search, any second potential only recalculates the energies, with no atom moved, and its figures aren't given here."]}, "run_times": {"this_calculation": ["The learned potential PET-MAD, relaxations and nudged elastic bands for a vacancy's hops, then single points of the smaller cell in PET-OMat (103 atoms, at least 5 paths, minima and saddles relaxed again with 207 atoms): 72 min on 16 vCPUs (AMD EPYC).", "The learned potential PET-OMat, relaxations and nudged elastic bands for a vacancy's hops, then single points of the smaller cell in PET-MAD (103 atoms, at least 5 paths, minima and saddles relaxed again with 207 atoms): 16 min on 16 vCPUs (AMD EPYC).", "Together these used 24 vCPU-hours."]}}